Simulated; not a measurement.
{"formula": "In2SnO5", "space_group": "Cmcm", "property": "point defect", "of": {"defect": "In on Sn's site"}, "method": {"name": "HSE06 supercell at one k-point, with the atoms held where r²SCAN left them after a search in PBEsol, and corrected for its size", "program": "VASP 6.6.1, with our DFT code for the band gap and the permittivities, and pydefect 0.10.1 for the correction", "known_error": "This sort of defect wasn't checked systematically, but donors' levels deeper than 0.1 eV were 0.3 eV from measured ones on average, and anion vacancies' 0.5 eV; it binds localised holes less deeply than our study in r²SCAN, by up to 2 eV in the widest gaps."}, "notes": ["Charges from +3 to −1 were calculated, in a supercell of 80 atoms whose images lie 10.5 Å apart. There, at one mean-value k-point, away from Γ, VASP relaxed 14 defect structures with PBEsol, and then, with r²SCAN, the best at each charge that the defect held. A relaxation stops, often at its first step in the second functional, once it is predicted to gain under 4 meV more in the first or 8 meV in the second, and that gain is counted. One that runs out of steps may have up to 50 meV left. The size correction (after Kumagai and Oba) uses a static permittivity of 8.4 to 12.8 by axis.", "This In has no valence electron left to give once the defect's charge is −1, so at +1 the further holes are on the host's atoms. Only the nearest neighbours are listed, so longer bonds may be left out.", "The remaining notes are on the crystal's structure and ground state.", "The gap of an oxide of Zn, Cd, In or tetravalent Sn in r²SCAN is often half the real one."], "caution": "Some of these results are doubtful; see the notes after them.", "values": {"host_band_gap_eV": 2.92, "stable_charges": [2, 1, -1], "transition_levels": [{"charges": "+2/+1", "above_valence_band_eV": 0.57, "below_conduction_band_eV": 2.35}, {"charges": "+1/-1", "above_valence_band_eV": 1.17, "below_conduction_band_eV": 1.75}]}, "structure": {"cell": {"a": 4.019, "b": 10.726, "c": 10.5}, "sites": [["Sn", "4c", 0, 0.182, 0.25], ["In", "8f", 0, 0.1379, 0.5668], ["O", "4c", 0, 0.7451, 0.25], ["O", "8f", 0, 0.0503, 0.1158], ["O", "8f", 0, 0.2995, 0.0866]], "relaxed_in": "r²SCAN", "starting_structure": "a guess, made by putting other elements into a known structure and scaling its cell"}, "ground_state": {"method": "r²SCAN", "program": "our DFT code", "energy_above_hull_meV_per_atom": 58, "magnetic_order": "none"}, "notes_on_the_results": {"notes": ["VASP then ran HSE06 on five of the defect's structures and on the perfect cell, with the atoms held. Those are the states that were stable in r²SCAN or might become so, and the hybrid hasn't tested any other charge. The valence-band top is the perfect cell's highest level, moved by r²SCAN's step from its k-point to the true top, and the gap of 2.9 eV is HSE06's by our DFT code. These values leave out spin–orbit coupling, which hardly changes the ground state's gap.", "As the Fermi level rises through the gap, the defect's charge goes from +2 to +1, then −1. (+2/+1) lies 0.57 eV above the valence-band top and 2.35 eV below the conduction-band bottom. (+1/−1) lies 1.17 eV above the valence-band top and 1.75 eV below the conduction-band bottom. It takes more than one electron at once (negative U), and there the charge 0 lies 0.29 eV higher.", "Counting from the valence-band top, the study from r²SCAN's energies, in the same gap, has (+2/+1) at 0.48 eV; (+1/0) unsettled at 0.78 eV; (0/−1) at 1.27 eV. That study's energy at a charge of 0 isn't plain r²SCAN's, whose self-interaction tends to spread a carrier. The trapped hole's energy is taken from its orbital, as calculated in the same structure without that carrier.", "At a charge of −1, it has 6 O at 2.05 to 2.23 Å, where Sn had 6 O at 1.99 to 2.13 Å. At a charge of +1, it has 6 O at 2.11 to 2.16 Å, where Sn had 6 O at 1.99 to 2.13 Å, and 2 O atoms have moved 0.7 to 0.8 Å off their sites, and two O have formed a bond of 1.54 Å. At a charge of +2, with one unpaired electron and 97% of the atoms' spin on two O, it has 6 O at 2.07 to 2.29 Å, where Sn had 6 O at 1.99 to 2.13 Å, and lies 0.4 Å off the site, and 2 O atoms have moved 0.8 Å off their sites, and two O have formed a bond of 1.36 Å.", "At a charge of +2, HSE06 leaves a force of 1.7 eV/Å, net of any in the perfect cell, on an atom, so that state might gain up to some tenths of an eV by relaxing. With self-interaction taken out, the study in r²SCAN traps a hole 1.27 eV from the valence-band top, at a charge of 0. Methods can differ by half an eV or more on such a carrier, even on one structure.", "In the study in r²SCAN, the last hole at a charge of +2 is bound hardly more deeply, if at all, than one that traps itself in the perfect crystal, which gains 0.49 eV with its self-interaction avoided. So it may belong or pass to the host, and that charge may not be stable. HSE06 often makes so wide a gap too narrow, by a few tenths of an eV or, in the widest, by over 2 eV, so levels may lie further from one edge or both than is given, and one just inside the true gap may be missed."]}, "run_times": {"this_property": ["Our DFT code, r²SCAN single point (16 atoms, 48 k-points): 8 s on 4 vCPUs (AMD EPYC).", "Our DFT code, HSE06 single point with band energies (16 atoms, 81 k-points, bands at 3 k-points): 2.0 min on 16 vCPUs (AMD EPYC).", "Our DFT code, r²SCAN single point with band energies (16 atoms, 96 k-points, bands at 4 k-points): 9 s on 4 vCPUs (AMD EPYC).", "Our DFT code, r²SCAN DFPT Γ-point phonons, permittivity and Born charges with their ground state (16 atoms, 80 k-points, further k-points of its own for the field's response): 72 s on 16 vCPUs (AMD EPYC).", "pydefect, finite-size charge corrections, 24 runs: 2 to 4 s each on 4 vCPUs (AMD EPYC), summing to 60 s.", "Its runs, timed or not, include those on the perfect crystal, and the semilocal search for the defect's structures."]}}